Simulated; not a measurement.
{"formula": "Fe3Ga2", "space_group": "R-3m", "property": "Bader charges", "method": {"name": "r²SCAN, with Bader's analysis of the density", "program": "our DFT code", "known_error": "In our tests on over 100 crystals, our DFT code's and VASP's mean charges of an element differed by 0.01 e in the median, and by about 0.3 e at most, in perchlorates, where our DFT code's match a calculation with all the electrons."}, "notes": ["A Bader charge is not an oxidation state: in a salt it's usually smaller, and in an alloy it also counts how the atoms share the space.", "Our own script averages the atoms' charges, and gives any maximum of the density on a bond between two like atoms of a non-metal or metalloid to those atoms.", "Electrons between the atoms, as in an electride, count as an atom's unless the density has a maximum there.", "The remaining notes are on the crystal's structure and ground state.", "r²SCAN puts the magnetic metals Cr, Fe and Co too low in energy beside many of their compounds, so one that has been made can seem unstable, most of all where that element is among its competing phases.", "r²SCAN can give a metal moments that are too large, or that the real one lacks, and can choose the wrong order."], "structure": {"cell": {"a": 4.134, "c": 12.832}, "sites": [["Fe", "3a", 0, 0, 0], ["Fe", "6c", 0, 0, 0.1918], ["Ga", "6c", 0, 0, 0.3993]], "relaxed_in": "r²SCAN", "starting_structure": "a calculated one from the Alexandria database"}, "values": {"mean_charges_e": {"Fe": 0.03, "Ga": -0.05}, "mean_basin_volumes_Å3": {"Fe": 12.1, "Ga": 13.5}}, "ground_state": {"method": "r²SCAN", "program": "our DFT code", "energy_above_hull_meV_per_atom": 50, "magnetic_order": "ferromagnetic"}, "run_times": {"this_property": ["Our DFT code, r²SCAN single point with Bader charges (5 atoms, 1,600 k-points, spin-polarised): 51 s on 4 vCPUs (AMD EPYC)."]}}